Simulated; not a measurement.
{"formula": "Na3AlB4O9", "space_group": "P2_1/m", "property": "band gap", "method": {"name": "HSE06, without phonons or spin–orbit coupling, but for the values that name the coupling", "program": "dft"}, "structure": {"cell": {"a": 6.155, "b": 8.658, "c": 6.793, "beta": 99.34}, "sites": [["Na", "2e", 0.0726, 0.25, 0.007], ["Na", "4f", 0.2527, 0.5338, 0.3182], ["Al", "2e", 0.2857, 0.25, 0.6397], ["B", "2e", 0.4863, 0.25, 0.291], ["B", "2e", 0.6155, 0.25, 0.9766], ["B", "4f", 0.2532, 0.5431, 0.7775], ["O", "2e", 0.289, 0.25, 0.3824], ["O", "2e", 0.4294, 0.25, 0.0772], ["O", "2e", 0.5588, 0.25, 0.7643], ["O", "4f", 0.1393, 0.0909, 0.7202], ["O", "4f", 0.2384, 0.6097, 0.9583], ["O", "4f", 0.378, 0.6079, 0.6481]], "relaxed_in": "r²SCAN", "starting_structure": "a guess, made by putting other elements into another crystal's structure, and relaxing or resizing it with learned potentials"}, "values": {"band_gap_eV": 6.77, "gap_type": "direct", "valence_top_at": "Γ", "conduction_bottom_at": "Γ", "least_direct_gap_eV": 6.77, "band_gap_with_spin_orbit_eV": 6.77}, "ground_state": {"method": "r²SCAN", "program": "dft", "energy_above_hull_meV_per_atom": 0, "band_gap_eV": 5.62, "magnetic_order": "none"}, "notes_on_the_results": {"notes": ["Spin–orbit coupling doesn't change the gap in r²SCAN on this structure, and so is taken not to change HSE06's."], "on_the_method": {"known_error": "In our tests on 19 crystals other than halides to which it gave over 6 eV, HSE06 missed the measured gap, mostly an edge of absorption, by 0.65 eV on average, and was usually too narrow."}}, "run_times": {"this_property": ["HSE06 single point with band energies (34 atoms, 20 k-points, bands at 6 k-points): 32 s on 16 vCPUs (Intel Xeon).", "r²SCAN+SOC single point with band energies (34 atoms, 36 k-points, with a search for the band edges over many further k-points): 24 s on 16 vCPUs (Intel Xeon).", "Together these used 15 vCPU-minutes.", "Of these, the runs added for a study of the band edges with spin–orbit coupling (methods run: r²SCAN+SOC) used 6.4 vCPU-minutes.", "A calculation may also rest on runs that weren't added for it."]}}